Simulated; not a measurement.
{"step": "CH4* → CH3* + H*", "face": "Mo(321)", "about": "Part of a network of reactions for the thermal atomic layer deposition of Mo on itself. The slab was cut from the crystal at rev-vdW-DF2's lattice (a = 3.149 Å), and is 8.2 Å thick, with its lowest 45% of atoms held. It has narrow (110) terraces, between close-packed steps. In rev-vdW-DF2's tests of this slab with Cl, CO and an adatom, a finer k-mesh than the energies' moved an energy of adsorption by up to 0.02 eV (0.9%), a wider cell (where the site was the same) by 0.010 eV (0.5%), and more held layers by 0.007 eV (0.4%), where the percentages are of those energies' mean size.", "method": "Plane-wave PAW DFT in our DFT code. rev-vdW-DF2 made the structures and vibrations, from starts that learned potentials proposed, and r²SCAN+rVV10, optB88-vdW and RPBE are single points on those structures. optB88-vdW is close kin to rev-vdW-DF2, so their agreement shows little, and RPBE has no dispersion, so it binds large fragments too weakly. A star marks what is adsorbed. Each fragment is alone in its cell on a clean face, where a film that grows is crowded and rough. Energies are electronic, with no zero-point energy unless they say so. The slab is Mo66, with its lowest 30 atoms held, in a cell of 1.11 nm² by 25 Å, with a dipole correction. Its k-mesh is 2×2 shifted for structures and 3×3 for energies, which are extrapolated from a Gaussian smearing of 0.2 eV. Each energy had a search for lower electronic states. rev-vdW-DF2's also tested for a magnet, and the other methods have spin only where it found one. Wavenumbers are with the slab held still, so by the reduced mass the stretch of a bond to one of its atoms is too low, by up to about half where that atom is much the lighter. Reactants and products are each at their lowest found, and apart, from runs that aren't among those timed here. Free molecules and solids were relaxed in rev-vdW-DF2 too, in cells and meshes of their own, and each method has one cutoff for them and the slab. Atoms count as bonded within 1.22 times the sum of their covalent radii plus 0.1 Å, and hollows of different stacking aren't told apart.", "search": "The learned potential PET-MAD began 18 scans and 40 guesses with the bonds half made, and refined the lowest, which it also tried at 24 other places. Another learned potential climbed from 32 copies of the lowest tops. DFT tried 3 of the lowest paths, and a lower one may exist. Moves between sites and conformers are taken to be faster than the step. One calculator jumped between all these structures, which is the likely cause of any warning on its trajectory's energy.", "known_errors": ["Against 15 barriers of small molecules on Ru, Rh, Ir and NiAl, derived from measurements (three are those of functionals that match molecular beams, one of them RPBE), the mean absolute error was 0.41 eV (46% of the mean size) in rev-vdW-DF2, 0.50 (55%) in r²SCAN+rVV10, 0.35 (39%) in optB88-vdW and 0.16 (18%) in RPBE. On average rev-vdW-DF2 put the 7 from the gas 0.56 eV (77%) too low, the 5 splittings on the surface 0.29 eV (31%) too low and the 3 recombinations 0.28 eV (22%) too high. In rev-vdW-DF2, 29 differences between them of over 0.2 eV (0.87 on average) were 58% off, and 86% had the right sign. So rev-vdW-DF2 missed our pass mark (0.2 eV and 25%, with differences under 50% off and 85% right in sign). RPBE met it. Trends between faces are barely tested. No measured case had a halogen, a precursor or a large ligand, or was on Mo or a silicide.", "A random 162 steps were searched again on PET-MAD alone, about three times as hard and from another seed. In rev-vdW-DF2 its top was over 0.1 eV lower (about 14% of a typical barrier) in 24, and that much higher in 11. Only 10 of the lower ones were converged saddles that lead to the products, and those were at most 0.5 eV lower.", "As a test of the program alone, VASP made r²SCAN+rVV10 single points on the same structures for 1099 steps of smaller fragments without spin. Its barriers differed from our DFT code's by a mean 0.004 eV (0.6% of their mean size), and by at most 0.03."], "outcome": "The top is a saddle that was converged on DFT's forces, with a negative curvature along its mode. DFT relaxations from its two sides gave the structures before and after it. Those could stop at 0.05 eV/Å, so either may be a shelf and no true minimum.", "top_above_the_reactants_eV": {"rev-vdW-DF2": 0.53, "r²SCAN+rVV10": 0.49, "optB88-vdW": 0.62, "RPBE": 0.67, "range": "0.18 eV, 31% of their mean size (0.13 eV without RPBE)"}, "top_above_the_free_molecule_eV": {"rev-vdW-DF2": 0.3, "r²SCAN+rVV10": 0.16, "optB88-vdW": 0.37, "RPBE": 0.78, "range": "0.62 eV, 154% of their mean size (0.21 eV without RPBE)", "signs": "agree"}, "reaction_energy_eV": {"rev-vdW-DF2": -0.89, "r²SCAN+rVV10": -1.04, "optB88-vdW": -0.86, "RPBE": -0.77, "range": "0.27 eV, 30% of their mean size (0.18 eV without RPBE)", "signs": "agree"}, "rates": {"about": "By transition-state theory, at kT/h over the highest in free energy of the top and the two sides, with no tunnelling, diffusion or count of equivalent paths. Where two fragments meet, a constant is per site, and is to be multiplied by both coverages. The adsorbate's atoms vibrate harmonically on a rigid slab, with imaginary modes and those under 50 cm⁻¹ raised to that, which understates the entropy of what is loosely bound.", "°C": [200, 300, 400], "forward": {"rev-vdW-DF2_zero_point_change_to_the_top_eV": -0.14, "rev-vdW-DF2_prefactor_over_the_top_at_300_°C_per_s": "3.3e+11", "log10_rate_constant_per_s": {"rev-vdW-DF2": [7.4, 8.1, 8.7], "r²SCAN+rVV10": [7.8, 8.5, 8.9], "optB88-vdW": [6.5, 7.3, 8.0], "RPBE": [5.9, 6.9, 7.6], "range": [1.9, 1.6, 1.3], "range_without_RPBE": [1.3, 1.2, 0.9]}}, "backward": {"rev-vdW-DF2_zero_point_change_to_the_top_eV": 0.0, "rev-vdW-DF2_prefactor_over_the_top_at_300_°C_per_s": "7.9e+12", "log10_rate_constant_per_s": {"rev-vdW-DF2": [-2.2, 0.5, 2.3], "r²SCAN+rVV10": [-3.4, -0.5, 1.5], "optB88-vdW": [-2.8, 0.0, 1.9], "RPBE": [-2.4, 0.3, 2.2], "range": [1.2, 1.0, 0.8], "range_without_RPBE": [1.2, 1.0, 0.8]}}, "from_the_gas": {"about": "Of an ideal gas that is trapped at every collision, and then either leaves or takes this step, on 15 sites a nm².", "collisions_per_site_and_s_at_10_Pa": [20000.0, 18000.0, 17000.0], "log10_chance_per_collision": {"rev-vdW-DF2": [-4.3, -3.9, -3.5], "r²SCAN+rVV10": [-2.8, -2.6, -2.5], "optB88-vdW": [-5.1, -4.6, -4.1], "RPBE": [-9.5, -8.2, -7.2], "range": [6.7, 5.6, 4.7], "range_without_RPBE": [2.3, 2.0, 1.6]}}}, "in_rev-vdW-DF2": {"apart": {"CH4*": "no bond to the slab", "CH3*": "C to 2 Mo", "H*": "H to 2 Mo"}, "along_the_path": {"before": {"eV_against_the_top_on_the_structures_mesh": -0.5, "parting_C1–H2_Å": 1.11, "bonded": "no bond to the slab"}, "top": {"eV_against_the_top_on_the_structures_mesh": 0.0, "parting_C1–H2_Å": 1.43, "bonded": "C to 2 Mo; H to 2 Mo"}, "after": {"eV_against_the_top_on_the_structures_mesh": -0.85, "parting_C1–H2_Å": 2.43, "bonded": "C to 2 Mo; H to 3 Mo; H to 1 Mo"}}, "at_the_top": {"bonds_to_the_slab_Å": {"C1–Mo(s)": [2.4, 2.57], "H2–Mo(s)": [1.92, 2.07]}, "own_bonds_Å": {"C1–H3": 1.12, "C1–H4": 1.1, "C1–H5": 1.11}, "bader_charge_e": -0.33, "bader_charges_e": {"C1": -0.33, "H2": -0.12, "H3": 0.01, "H4": 0.06, "H5": 0.04}, "work_function_eV": {"clean": 4.45, "with_it": 4.08}, "d_band_centre_of_the_bonded_atoms_when_clean_eV": -0.15, "largest_move_of_a_slab_atom_Å": 0.12, "wavenumbers_cm-1": "1015i 111 163 204 334 525 761 999 1180 1290 1385 1427 2781 2905 3031", "structure_Å": "C1 0.00 0.00 2.12; H2 -0.67 -0.69 1.06; H3 1.02 -0.43 2.25; H4 -0.65 -0.46 2.87; H5 0.09 1.09 2.31; Mo(s) 1.10 -1.02 0.04; Mo(s) -0.86 0.95 0.09"}}, "notes": ["In RPBE the reactant lies above the free molecule at this structure, so that method's rates here mean little.", "No barrier was sought between the gas and its adsorbed state."], "run_times": ["a search for a fragment's poses with the learned potential PET-MAD (71 atoms): 115 s on 16 vCPUs (AMD EPYC).", "a search for a step's saddles with the learned potential PET-MAD (71 atoms): 311 s on 16 vCPUs (AMD EPYC).", "rev-vdW-DF2 search for a saddle and its ends in our DFT code, with the learned potential PET-MAD choosing the steps (71 atoms): 806 s on 16 vCPUs (AMD EPYC).", "rev-vdW-DF2 relaxation of a slab in our DFT code (66 atoms): 29 s on 16 vCPUs (AMD EPYC).", "rev-vdW-DF2 single point on a slab in our DFT code, with a search for lower electronic states, 3 runs (66 to 71 atoms): 16 to 841 s each on 16 vCPUs (AMD EPYC, Intel Xeon).", "r²SCAN+rVV10 single point on a slab in our DFT code, with a search for lower electronic states, 2 runs (66 to 71 atoms): 117 to 520 s each on 16 vCPUs (AMD EPYC, Intel Xeon).", "optB88-vdW single point on a slab in our DFT code, with a search for lower electronic states, 2 runs (66 to 71 atoms): 36 to 81 s each on 16 vCPUs (AMD EPYC).", "RPBE single point on a slab in our DFT code, with a search for lower electronic states, 2 runs (66 to 71 atoms): 34 to 43 s each on 16 vCPUs (AMD EPYC).", "searches for saddles and their ends with a learned potential, and not DFT (71 atoms): 25 s on one shared H100.", "rev-vdW-DF2 force constants of an adsorbate by finite differences in our DFT code (71 atoms): 1,006 s on 16 vCPUs (Intel Xeon)."]}